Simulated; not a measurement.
{"what": "The passage of one Li atom through monolayer 1H-WS₂ with a vacancy of one W and all its six S neighbours.", "series": ["Metals through monolayer 1H-WS₂ with a vacancy of one W and all its six S neighbours (the metal changes)", "Li through openings in monolayer 1H-WS₂ (the opening changes)"], "method": "Plane-wave PAW DFT in our DFT code, with a smooth cutoff about 330 eV, Gaussian smearing of 0.01 eV, a dipole correction and a search for lower electronic states at each minimum and top. Structures, and every value that names no other method, are from r²SCAN+rVV10 on Γ alone, at its own lattice constant. The values of HSE06+rVV10, rev-vdW-DF2, RPBE are single points at those structures, and not their own minima or saddles. HSE06's rVV10 has our DFT code's own fitted damping. RPBE has no dispersion. Each value under energies includes the change that r²SCAN+rVV10 gave on a Γ-centred 3×3 k-mesh. The periodic cell is neutral, with one guest, and the sheet free-standing, with no substrate, metal film or field. Energies are static, with no zero-point or thermal terms, and with collinear spin and no spin–orbit coupling.", "search": "The learned potential PET-MAD-S 1.6 proposed the structures: it dropped the atom on up to ten spots of each face (or of one, where they're alike) and put it at 16 random places in the sheet, all within 3.8 Å of the defect's middle, and relaxed 1 way through, of which 1 had its minima relaxed in DFT. The minima and tops given here were then relaxed in r²SCAN+rVV10, with every atom free and the cell fixed, the tops by a climbing elastic band. The atom was also dropped into the widest channel in r²SCAN+rVV10 itself. The path is the lowest over all those hops, which may be joined through copies by symmetry. Hops that looked far lower than the highest weren't climbed. No path was tried on which the atom stays behind in place of one of the sheet's, so a lower route may exist.", "lab_check": "The barriers are unchecked, as we found no measured one for a metal's passage through a known opening. Against related measurements, mostly on supported sheets or bulk crystals, r²SCAN+rVV10 missed two of our marks. Taking a top under the free atom's energy plus 0.3 eV as passable, it gave 4 of 5 reported outcomes (3 of them inferred with DFT's help), but not the only one that was blocked, Au at bilayer silica. For K on graphene it gave a binding 46% (0.46 eV) stronger, and a height just over 7% lower, than those on graphite, against marks of 25% and 7%. It met our marks on 6 bond lengths in graphene's holes (1.2% off on average; 4 are EXAFS fits of N-doped carbon powders) and on adatoms' sites and magnetism (5 of 6 right, but not Co's site).", "known_errors": "The search can miss a lower path or minimum. A second one, with other random starts and twice the effort, moved 5 of 58 random cases' barriers by over 0.1 eV: one down by 0.4 eV (53%), and four up by 8 to 14%. Another learned potential led DFT to a barrier over 0.1 eV lower in 2 of 27 (by 4 to 5%), and to such a deeper minimum in 1 of 28 (by 7% of its binding). Cells about twice as large moved 10 barriers by 0.05 eV on average (1.5% of their mean, but 45% of the smallest), and their binding energies by up to 7%, though the cases that depend most on the k-mesh weren't among them. In 4 cases VASP, on the same structures, differed by up to 0.02 eV in the barrier (at most 8%) and up to 0.13 eV in the binding energy (29% of that one).", "definitions": "A minimum counts if the guest has pulled none of the sheet's atoms from its place and lies within 4.6 Å of the defect's axis, or else only where no other was found. A landing is the lowest such one that an atom dropped from that side relaxed into, which can lie within the sheet, or at which the proposed paths stopped at over 2.1 Å from the middle on that side, if the way from there has the same top. A barrier is the path's top over that landing, so it leaves out the energy to get away again afterwards. The binding energy is the free atom's and the empty sheet's, less that of the deepest minimum that counts, which needn't lie on the path. A height is over the sheet's middle plane, as that lies about the atom. The solid metal is bcc Li.", "empty_sheet": {"cell": "W26S48", "unstrained_lattice_constant_A": 3.17, "faces_are_alike": true, "widest_straight_channel_radius_to_the_nuclei_A": 3.11, "cell_moment_muB": {"r²SCAN+rVV10": 4.0, "HSE06+rVV10": 4.0, "rev-vdW-DF2": 2.0, "RPBE": 4.0}, "highest_filled_and_lowest_empty_level_from_the_upper_vacuum_eV": {"r²SCAN+rVV10": [-5.6, -5.21], "HSE06+rVV10": [-5.9, -5.0]}, "about": "This is the lowest form that was found from starts near the plain cut. One whose atoms have hopped to other sites could be lower.", "largest_move_as_the_opening_relaxed_A": 0.34}, "free_atom_moment_muB": {"r²SCAN+rVV10": 1.0, "HSE06+rVV10": 1.0, "rev-vdW-DF2": 1.0, "RPBE": 1.0}, "outcome": "In r²SCAN+rVV10 the opening holds the atom 2.2 eV more tightly than the perfect sheet does, so getting away costs more than passing.", "energies": {"barrier_from_above_eV": {"r²SCAN+rVV10": 0.02, "HSE06+rVV10": 0.01, "rev-vdW-DF2": 0.01, "RPBE": 0.02}, "binding_energy_eV": {"r²SCAN+rVV10": 3.65, "HSE06+rVV10": 3.67, "rev-vdW-DF2": 3.48, "RPBE": 3.34}, "top_over_the_free_atom_eV": {"r²SCAN+rVV10": -3.64, "HSE06+rVV10": -3.67, "rev-vdW-DF2": -3.47, "RPBE": -3.32}, "deepest_minimum_over_the_solid_metal_eV": {"r²SCAN+rVV10": -2.03}, "top_over_the_solid_metal_eV": {"r²SCAN+rVV10": -2.02}, "deepest_minimum_over_an_adatom_on_the_perfect_sheet_eV": {"r²SCAN+rVV10": -2.2, "HSE06+rVV10": -2.25, "rev-vdW-DF2": -2.19, "RPBE": -2.39}, "top_over_an_adatom_on_the_perfect_sheet_eV": {"r²SCAN+rVV10": -2.19, "HSE06+rVV10": -2.25, "rev-vdW-DF2": -2.18, "RPBE": -2.37}}, "agreement": {"barrier_from_above": "The 4 functionals span 0.01 eV, and agree on the sign.", "binding_energy": "The 4 functionals span 0.33 eV (9% of r²SCAN+rVV10's value), and agree on the sign.", "top_over_the_free_atom": "The 4 functionals span 0.35 eV (10% of r²SCAN+rVV10's value), and agree on the sign."}, "landing_from_above": {"height_A": 0.62, "nearest_neighbours_A": {"W": [3.15, 3.15, 3.15, 3.15, 3.15, 3.15]}, "guest_hirshfeld_moment_muB": 0.09, "guest_bader_charge_e": 0.88, "largest_move_of_a_sheet_atom_A": 0.06, "cell_moment_muB": {"r²SCAN+rVV10": 5.0, "HSE06+rVV10": 5.0, "rev-vdW-DF2": 5.0, "RPBE": 5.0}, "highest_filled_and_lowest_empty_level_from_the_upper_vacuum_eV": {"r²SCAN+rVV10": [-5.65, -5.23], "HSE06+rVV10": [-5.81, -5.14]}}, "top_of_the_path": {"height_A": 0.0, "nearest_neighbours_A": {"W": [3.09, 3.09, 3.09, 3.09, 3.09, 3.09]}, "guest_hirshfeld_moment_muB": 0.1, "guest_bader_charge_e": 0.87, "largest_move_of_a_sheet_atom_A": 0.06, "cell_moment_muB": {"r²SCAN+rVV10": 5.0, "HSE06+rVV10": 5.0, "rev-vdW-DF2": 5.0, "RPBE": 5.0}, "highest_filled_and_lowest_empty_level_from_the_upper_vacuum_eV": {"r²SCAN+rVV10": [-5.67, -5.29], "HSE06+rVV10": [-5.83, -5.21]}, "energy_of_bending_the_sheet_alone_eV": 0.08}, "path": {"about": "From above to below, in r²SCAN+rVV10, without the finer mesh. Energies count from the landing from above, and the images' include the smearing's entropy.", "steps": [{"minimum_eV": 0.0, "height_A": 0.62, "nearest_neighbours_A": {"W": [3.15, 3.15, 3.15, 3.15, 3.15, 3.15]}}, {"hop": "climbed", "top_eV": 0.01, "images_height_A": [0.62, 0.31, 0.0, -0.31, -0.62], "images_eV": [0.0, 0.01, 0.01, 0.01, 0.0], "images_cell_moment_muB": [5.0, 5.0, 5.0, 5.0, 5.0]}, {"minimum_eV": 0.0, "height_A": -0.62, "nearest_neighbours_A": {"W": [3.15, 3.15, 3.15, 3.15, 3.15, 3.15]}}], "crosses_this_far_from_the_axis_A": 0.0}, "structures": {"about": "Cartesian positions in Å, from r²SCAN+rVV10, of the guest and of 24 of the sheet's atoms about its way.", "cell": [[14.265, 8.236, 0.0], [-14.265, 8.236, 0.0], [0.0, 0.0, 17.0]], "empty": ["W 3.11 -0.20 0.00", "S 4.69 -0.93 1.57", "S 4.69 -0.93 -1.57", "S -2.88 1.66 1.50", "S -2.88 1.66 -1.50", "W -1.35 2.82 0.00", "S -1.54 4.54 1.58", "S -1.54 4.54 -1.58", "W 1.37 2.82 0.00", "S 2.90 1.68 1.51", "S 2.90 1.68 -1.51", "S 1.55 4.55 1.58", "S 1.55 4.55 -1.58", "W -1.76 -2.60 0.00", "S -0.01 -3.35 1.51", "S -0.01 -3.35 -1.51", "W 1.73 -2.59 0.00", "S 3.15 -3.60 1.57", "S 3.15 -3.60 -1.57", "S -3.16 -3.61 1.58", "S -3.16 -3.61 -1.58", "S -4.70 -0.94 1.58", "S -4.70 -0.94 -1.58", "W -3.11 -0.24 0.00"], "landing_from_above": ["Li 0.00 0.00 0.61", "W 3.09 -0.19 -0.01", "S 4.68 -0.92 1.57", "S 4.69 -0.92 -1.57", "S -2.90 1.67 1.53", "S -2.92 1.68 -1.53", "W -1.38 2.77 -0.01", "S -1.54 4.52 1.57", "S -1.55 4.52 -1.57", "W 1.38 2.77 -0.01", "S 2.90 1.67 1.53", "S 2.92 1.68 -1.53", "S 1.54 4.51 1.57", "S 1.55 4.52 -1.57", "W -1.71 -2.58 -0.01", "S 0.00 -3.35 1.53", "S 0.00 -3.37 -1.53", "W 1.71 -2.58 -0.01", "S 3.14 -3.59 1.57", "S 3.14 -3.60 -1.57", "S -3.14 -3.59 1.57", "S -3.14 -3.60 -1.57", "S -4.68 -0.92 1.57", "S -4.69 -0.92 -1.57", "W -3.08 -0.19 -0.01"], "top_of_the_path": ["Li 0.00 0.00 0.00", "W 3.09 -0.19 0.00", "S 4.69 -0.92 1.57", "S 4.69 -0.92 -1.57", "S -2.91 1.68 1.53", "S -2.91 1.68 -1.53", "W -1.38 2.77 0.00", "S -1.55 4.52 1.57", "S -1.55 4.52 -1.57", "W 1.38 2.77 0.00", "S 2.91 1.68 1.53", "S 2.91 1.68 -1.53", "S 1.55 4.52 1.57", "S 1.55 4.52 -1.57", "W -1.70 -2.58 0.00", "S 0.00 -3.37 1.53", "S 0.00 -3.37 -1.53", "W 1.70 -2.58 0.00", "S 3.14 -3.60 1.57", "S 3.14 -3.60 -1.57", "S -3.14 -3.60 1.57", "S -3.14 -3.60 -1.57", "S -4.69 -0.92 1.57", "S -4.69 -0.92 -1.57", "W -3.09 -0.19 0.00"]}, "run_times": ["relaxation with r²SCAN+rVV10 in our DFT code (3 atoms): 5 s on 8 vCPUs (AMD EPYC).", "starting structures, relaxed by the learned potential PET-MAD-S 1.6 (74 atoms): 61 s on 4 vCPUs (AMD EPYC).", "r²SCAN+rVV10 relaxations in our DFT code, with searches for lower electronic states, 22 runs (74 to 75 atoms): 188 to 836 s each on 16 vCPUs (AMD EPYC).", "a search for resting places and paths, by the learned potential PET-MAD-S 1.6 (75 atoms): 98 s on 8 vCPUs (Intel Xeon).", "r²SCAN+rVV10 climbing elastic band in our DFT code, with a search for lower electronic states at its top (75 atoms): 413 s on 16 vCPUs (AMD EPYC).", "single points in our DFT code, with searches for lower electronic states, by r²SCAN+rVV10, rev-vdW-DF2, RPBE, 4 runs (1 to 75 atoms): 42 to 767 s each on 16 vCPUs (AMD EPYC).", "HSE06+rVV10 single point in our DFT code, started from r²SCAN+rVV10's, with searches for lower electronic states, 4 runs (1 to 75 atoms): 14 to 67 s each on one H200.", "single points in our DFT code, with searches for lower electronic states, by r²SCAN+rVV10 (74 atoms): 244 s on 16 vCPUs (AMD EPYC).", "r²SCAN+rVV10 relaxation of the solid metal in our DFT code (1 atoms): 13 s on 8 vCPUs (AMD EPYC)."]}